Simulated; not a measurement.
{"property": "core-level binding energies and their shifts (XPS)", "molecule": "NEtMe2", "molecule_name": "ethyldimethylamine", "structure_from": "One conformer of a single free molecule, which r²SCAN+rVV10 in our DFT code relaxed from the learned potential OrbMol's. Some such vapours are largely dimers, and some of these compounds may never have been made.", "definition": "A binding energy is the energy that takes one electron out of that atom's core shell, with the other electrons relaxed and the nuclei held, as in the main line of an X-ray photoelectron spectrum (XPS). It counts from the vacuum level. A shift is this line less the other, so that a positive one is a higher binding energy. Its initial-state part is the change in the depth of the shell's Kohn–Sham level without a hole, and its final-state part is the rest, which is negative where the hole is better screened. Satellites, multiplets and vibrations are left out.", "method": "Plane-wave PAW DFT in VASP 6.6.1, in r²SCAN, HSE06, RPBE and PBEsol, all on that one structure, with a cutoff of 450 eV, real-space projectors, Gaussian smearing of 0.05 eV and a cube 16 Å wide, with the Coulomb kernel cut off. The PAW files are C, N_GW and H. Each energy is the difference of two self-consistent total energies, with and without the hole (ΔSCF). The hole is spherical and has no spin, and the rest of the core is frozen. The runs have no spin. The electron leaves the molecule. With a hole the bands' fillings are held, with few or no empty bands, so VASP's warnings of too few bands and of their order are expected. The energy is minimised until a step gains under 3 meV, or for at most 40 steps (twice, if those still gain over 30), in PBEsol from the ground state's orbitals, and then in each other functional from the last one's. That aims at the state which grows out of the ground state, though where the hole pulls an empty level down, electrons can drift into it. Charges are Bader's, from critic2, and count the hole's own. They're only a rough guide to a shift, since a hole makes its atom's basin swell, and the border between two atoms of one element moves easily.", "scale": "The calculation gives only differences, so each functional is made to match one measured line of each element, which no shift depends on: C 1s at 290.84 eV in CH4 gas (as given by Wang and Chong, 2025); N 1s at 405.52 eV in NH3 gas (as given by Jana and Herbert, 2023).", "known_errors": "Our lab check was on free molecules. r²SCAN missed 90 measured shifts between two gases or two atoms of one by 0.14 eV on average, or 7% of their mean size (HSE06 by 0.16 eV, RPBE by 0.21 eV and PBEsol by 0.17 eV), and by 0.8 at most, and had the right sign in 86 of the 86 of 0.2 eV or more. That met our own marks. On the molecules by which we chose the PAW files, r²SCAN's shifts differed on average from those of all-electron PySCF, whose whole core relaxes, by 0.05 eV for C (1%; 10 molecules; 0.03 eV in the final-state part alone) and 0.04 eV for N (1%; 8 molecules; 0.02 eV in the final-state part alone). A line also depends on its structure: bonds 0.02 Å shorter moved one molecule's Hf 4f by 0.22 eV.", "second_code": "PySCF repeated the shifts on the same structures, also with a spherical hole that has no spin, but always in the line's own shell, and with the whole core relaxed. Its r²SCAN has all electrons, scalar relativity (X2C), and Dyall's triple-zeta basis, with its core functions on the hole's atom. That missed 84 of our check's measured shifts by 0.14 eV on average, or 7%, where VASP's r²SCAN missed them by 0.13. Its CCSD(T) correlates the valence of a Hartree–Fock state, in which our own script holds the hole as a fixed potential. It has no relativity, and def2-TZVP, which is uncontracted on the hole's atom. That missed 59 of our check's measured shifts by 0.07 eV on average, or 3%, where VASP's r²SCAN missed them by 0.10.", "lines": [{"line": "C 1s", "atom": "C1", "which_is": "C bonded to 3 H and C", "atoms_like_it_with_itself": 1, "bond_lengths_ang": {"H": [1.09, 1.09, 1.09], "C": [1.52]}, "binding_energy_eV": {"r²SCAN": 290.5, "HSE06": 290.51, "RPBE": 290.47, "PBEsol": 290.53}, "shifts": [{"from": "free CH4's C bonded to 4 H", "eV": {"r²SCAN": -0.34, "HSE06": -0.33, "RPBE": -0.37, "PBEsol": -0.31}, "initial-state_part_in_r²SCAN_eV": 0.22, "final-state_part_in_r²SCAN_eV": -0.56}], "that_shift_in_PySCF": {"eV": {"r²SCAN": -0.34, "CCSD(T)": -0.33}}, "in_r²SCAN": {"bader_charge_without_and_with_the_hole_e": [0.03, -1.13]}}, {"line": "C 1s", "atom": "C2", "which_is": "C bonded to 2 H, N and C", "atoms_like_it_with_itself": 1, "bond_lengths_ang": {"H": [1.09, 1.11], "N": [1.46], "C": [1.52]}, "binding_energy_eV": {"r²SCAN": 291.21, "HSE06": 291.24, "RPBE": 291.16, "PBEsol": 291.26}, "shifts": [{"from": "free CH4's C bonded to 4 H", "eV": {"r²SCAN": 0.37, "HSE06": 0.4, "RPBE": 0.32, "PBEsol": 0.42}, "initial-state_part_in_r²SCAN_eV": 1.14, "final-state_part_in_r²SCAN_eV": -0.77}], "that_shift_in_PySCF": {"eV": {"r²SCAN": 0.36, "CCSD(T)": 0.38}}, "in_r²SCAN": {"bader_charge_without_and_with_the_hole_e": [0.4, -0.74]}}, {"line": "N 1s", "atom": "N3", "which_is": "N bonded to 3 C", "atoms_like_it_with_itself": 1, "bond_lengths_ang": {"C": [1.45, 1.45, 1.46]}, "binding_energy_eV": {"r²SCAN": 404.56, "HSE06": 404.59, "RPBE": 404.54, "PBEsol": 404.72}, "shifts": [{"from": "free NH3's N bonded to 3 H", "eV": {"r²SCAN": -0.96, "HSE06": -0.93, "RPBE": -0.98, "PBEsol": -0.8}, "initial-state_part_in_r²SCAN_eV": 0.4, "final-state_part_in_r²SCAN_eV": -1.36}], "that_shift_in_PySCF": {"eV": {"r²SCAN": -0.95, "CCSD(T)": -0.95}}, "in_r²SCAN": {"bader_charge_without_and_with_the_hole_e": [-1.11, -1.13]}}, {"line": "C 1s", "atom": "C4", "which_is": "C bonded to 3 H and N", "atoms_like_it_with_itself": 2, "bond_lengths_ang": {"H": [1.09, 1.09, 1.11], "N": [1.45]}, "binding_energy_eV": {"r²SCAN": 291.16, "HSE06": 291.17, "RPBE": 291.1, "PBEsol": 291.16}, "shifts": [{"from": "free CH4's C bonded to 4 H", "eV": {"r²SCAN": 0.32, "HSE06": 0.33, "RPBE": 0.26, "PBEsol": 0.32}, "initial-state_part_in_r²SCAN_eV": 0.9, "final-state_part_in_r²SCAN_eV": -0.58}], "that_shift_in_PySCF": {"eV": {"r²SCAN": 0.31, "CCSD(T)": 0.37}}, "in_r²SCAN": {"bader_charge_without_and_with_the_hole_e": [0.39, -0.77]}}], "agreement_of_the_functionals": {"shifts_whose_sign_they_agree_on": 4, "shifts_whose_sign_they_disagree_on": 0, "their_mean_span": "0.11 eV, or 21% of the shifts' mean size"}, "structure": {"about": "In Å. The atoms with lines are numbered.", "atoms": ["C1 0.00 0.00 0.00", "C2 1.31 0.73 0.24", "N3 2.46 -0.16 0.37", "C4 2.36 -1.01 1.54", "C 3.69 0.61 0.41", "H 0.10 -0.69 -0.84", "H -0.79 0.72 -0.23", "H -0.32 -0.57 0.87", "H 1.51 1.40 -0.60", "H 1.21 1.38 1.14", "H 4.54 -0.06 0.46", "H 3.77 1.22 -0.49", "H 3.73 1.29 1.28", "H 2.29 -0.42 2.48", "H 1.49 -1.66 1.47", "H 3.25 -1.64 1.60"]}, "run_times": ["a molecule's ground state and core hole in PySCF, in r²SCAN, 4 runs (16 atoms): 135 to 166 s each on 16 vCPUs (AMD EPYC, Intel Xeon).", "a molecule's ground state and core hole in PySCF, in CCSD(T), 4 runs (16 atoms): 633 to 842 s each on 16 vCPUs (AMD EPYC, Intel Xeon)."]}